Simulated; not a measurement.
{"formula": "Rb3Na3MgI8", "space_group": "R-3m", "property": "electric field gradients and quadrupole couplings", "method": {"name": "r²SCAN+rVV10", "program": "dft", "known_error": "In our tests on 74 crystals, 83 quadrupole couplings of various elements lay typically 10% from the measured ones, and within 25% four times in five, though small ones can be far off."}, "notes": ["The gradients are for atoms at rest. Vzz is the tensor's principal value of largest size. A coupling is the size of eQVzz/h, for the isotope's tabulated quadrupole moment Q (Stone, IAEA, INDC(NDS)-0833, 2021). A site's number counts its element's sites in the structure's order.", "Spin–orbit coupling is left out, which can move the gradients at and beside I. In our tests it moved some heavy elements' by next to nothing, and Bi's in Bi₂Se₃ by over half.", "The remaining notes are on the crystal's structure and ground state.", "The gap of a halide in r²SCAN+rVV10 is typically 25 to 35% too narrow, by our tests.", "With spin–orbit coupling a gap in r²SCAN+rVV10 is usually too narrow, so it needn't be nearer the real one than the gap without."], "structure": {"cell": {"a": 9.238, "c": 25.041}, "sites": [["Rb", "9d", 0.5, 0, 0.5], ["Na", "9e", 0.5, 0, 0], ["Mg", "3a", 0, 0, 0], ["I", "6c", 0, 0, 0.2624], ["I", "18h", 0.1548, 0.8452, 0.0665]], "relaxed_in": "r²SCAN+rVV10", "starting_structure": "a calculated one from the Alexandria database"}, "values": {"sites": {"Rb": {"Vzz_1e21_V_per_m2": -3.31, "asymmetry": 0.07, "isotope": "87Rb", "quadrupole_coupling_size_MHz": 10.7, "highest_NQR_line_MHz": 5.35}, "Na": {"Vzz_1e21_V_per_m2": 0.2, "asymmetry": 0.25, "isotope": "23Na", "quadrupole_coupling_size_MHz": 0.506, "highest_NQR_line_MHz": 0.256}, "Mg": {"Vzz_1e21_V_per_m2": 0.105, "asymmetry": 0.0, "isotope": "25Mg", "quadrupole_coupling_size_MHz": 0.506, "highest_NQR_line_MHz": 0.152}, "I1": {"Vzz_1e21_V_per_m2": 2.96, "asymmetry": 0.0, "Vzz_axis": "along c", "isotope": "127I", "quadrupole_coupling_size_MHz": 49.3, "highest_NQR_line_MHz": 14.8}, "I2": {"Vzz_1e21_V_per_m2": 12.1, "asymmetry": 0.23, "Vzz_axis": "towards a neighbouring Mg", "isotope": "127I", "quadrupole_coupling_size_MHz": 201, "highest_NQR_line_MHz": 59.5}}}, "ground_state": {"method": "r²SCAN+rVV10", "program": "dft", "energy_above_hull_meV_per_atom": 35, "magnetic_order": "none"}, "notes_on_the_results": {"notes": ["By Löwdin's projections, I1's p orbital along the axis of Vzz holds 1.90 electrons, and the two across it 1.91 each on average; I2's p orbital along the axis of Vzz holds 1.88 electrons, and the two across it 1.92 each on average. These counts move charge from anions to cations, so they compare only between sites with like neighbours, and to about 0.03 electron. In our tests an imbalance of under 0.2 electron followed the gradient poorly."]}, "run_times": {"this_property": ["r²SCAN+rVV10 single point with electric field gradients (15 atoms, 4×4×4 k-mesh): 49 s on 4 vCPUs (Intel Xeon).", "r²SCAN+rVV10 single point (15 atoms, 4×4×4 k-mesh): 71 s on 4 vCPUs (Intel Xeon).", "Together these used 8.0 vCPU-minutes."]}}